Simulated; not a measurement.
{"formula": "Cs2Pd3Se4", "space_group": "Fmmm", "property": "effective masses", "method": {"name": "r²SCAN+rVV10 without spin–orbit coupling or phonons, as the bare bands' conductivity masses, averaged over each edge's carriers at 300 K", "program": "The DFT code and BoltzTraP2 26.3.1", "known_error": "In our tests against HSE06 with spin–orbit coupling, r²SCAN's mean masses were 8% off for the electrons of 12 semiconductors and 13% off for the holes of nine, which were mostly too light."}, "notes": ["A carrier's mass is the harmonic mean over directions.", "The distance to the next band is the least at one k-point, among the states within 0.1 eV of the edge.", "Coordinates of k are in the reciprocal axes of the conventional cell.", "The remaining notes are on the crystal's structure and ground state.", "The gap in r²SCAN+rVV10 is typically 20 to 30% too narrow, by our tests."], "caution": "Some of these results are doubtful; see the notes after them.", "values": {"electron_mass_mₑ": 1.0, "electron_masses_by_direction_mₑ": {"along a": 0.71, "along c": 1.3, "along b": 1.5}, "electron_density_of_states_mass_mₑ": 2.6, "effective_density_of_conduction_states_at_300_K_per_cm3": 1.1e+20, "conduction_bottom_at": "near k = (0.41, 0.01, 1)", "distance_to_the_next_conduction_band_eV": 0.28, "hole_mass_mₑ": 1.9, "hole_masses_by_direction_mₑ": {"along b": 1.1, "along a": 2.7, "along c": 3.3}, "hole_density_of_states_mass_mₑ": 4.0, "effective_density_of_valence_states_at_300_K_per_cm3": 2e+20, "valence_top_at": "zone-boundary point k = (0, 1, 1)", "distance_to_the_next_valence_band_eV": 0.21}, "structure": {"cell": {"a": 6.489, "b": 11.108, "c": 14.085}, "sites": [["Cs", "8i", 0, 0, 0.346], ["Pd", "4a", 0, 0, 0], ["Pd", "8e", 0.25, 0.25, 0], ["Se", "16m", 0, 0.1677, 0.1152]], "relaxed_in": "r²SCAN+rVV10", "starting_structure": "a calculated one from the Materials Project"}, "ground_state": {"method": "r²SCAN+rVV10", "program": "dft", "energy_above_hull_meV_per_atom": 0, "magnetic_order": "none"}, "notes_on_the_results": {"notes": ["HSE06 puts the valence top near k = (0.67, 0, 0), so the holes' masses may differ from these.", "The remaining notes are on the crystal's structure and ground state.", "An estimate puts this formula's other structure higher. It rests on a stored DFT result in the DFT code's r²SCAN, shifted by a fit to the scale of the DFT code's r²SCAN+rVV10. Only the shift depends on a structure that a learned potential relaxed."]}, "run_times": {"this_property": ["r²SCAN+rVV10 single point with band energies, 2 runs (9 atoms, 32 k-points): 7 s (bands at 2 k-points) and 12 s (bands at 48 k-points) on 4 vCPUs (AMD EPYC).", "r²SCAN+rVV10 single point with band energies, 4 runs (9 atoms, 32 k-points): from 8 s (bands at 280 k-points) to 21 s (bands at 320 k-points) on 16 vCPUs, summing to 49 s.", "BoltzTraP2, band interpolation and Boltzmann transport (9 atoms, 5 bands, 544 irreducible k-points): 4 s on 4 vCPUs (AMD EPYC).", "Together these used 15 vCPU-minutes."]}}